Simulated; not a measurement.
{"formula": "RbKTe2", "space_group": "P-62m", "property": "electric field gradients and quadrupole couplings", "method": {"name": "r²SCAN+rVV10", "program": "dft", "known_error": "In our tests on 74 crystals, 83 quadrupole couplings of various elements lay typically 10% from the measured ones, and within 25% four times in five, though small ones can be far off."}, "notes": ["The gradients are for atoms at rest. Vzz is the tensor's principal value of largest size. A coupling is the size of eQVzz/h, for the isotope's tabulated quadrupole moment Q (Stone, IAEA, INDC(NDS)-0833, 2021). A site's number counts its element's sites in the structure's order.", "Spin–orbit coupling is left out, which can move the gradients at and beside Te. In our tests it moved some heavy elements' by next to nothing, and Bi's in Bi₂Se₃ by over half.", "The remaining notes are on the crystal's structure and ground state.", "Without spin–orbit coupling, a narrow gap in r²SCAN+rVV10 of a compound of Sb, Te, Hg or Tl can be too wide as well as too narrow.", "With spin–orbit coupling a gap in r²SCAN+rVV10 is usually too narrow, so it needn't be nearer the real one than the gap without."], "caution": "Some of these results are doubtful; see the notes after them.", "values": {"sites": {"Rb": {"Vzz_1e21_V_per_m2": -0.24, "asymmetry": 0.66, "isotope": "87Rb", "quadrupole_coupling_size_MHz": 0.779, "highest_NQR_line_MHz": 0.416}, "K": {"Vzz_1e21_V_per_m2": 0.02, "asymmetry": 0.9, "Vzz_axis": "along c", "isotope": "39K", "quadrupole_coupling_size_MHz": 0.029, "highest_NQR_line_MHz": 0.016}, "Te1": {"Vzz_1e21_V_per_m2": 87.8, "asymmetry": 0.0}, "Te2": {"Vzz_1e21_V_per_m2": 86.8, "asymmetry": 0.0}}}, "structure": {"cell": {"a": 9.664, "c": 6.582}, "sites": [["Rb", "3f", 0.3484, 0, 0], ["K", "3g", 0.6805, 0, 0.5], ["Te", "2e", 0, 0, 0.2136], ["Te", "4h", "1/3", "2/3", 0.2877]], "relaxed_in": "r²SCAN+rVV10", "starting_structure": "a calculated one, made by putting other elements into a structure from the Materials Project or the Crystallography Open Database and relaxing it with the learned potential PET-OMat"}, "ground_state": {"method": "r²SCAN+rVV10", "program": "dft", "energy_above_hull_meV_per_atom": 28, "magnetic_order": "none"}, "notes_on_the_results": {"notes": ["Where the asymmetry is near 1, Vzz's sign and axis say little."]}, "run_times": {"this_property": ["r²SCAN+rVV10 single point with electric field gradients (12 atoms, 96 k-points): 35 s on 4 vCPUs (Intel Xeon)."]}}